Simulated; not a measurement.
{"formula": "AlGeP", "space_group": "P3m1", "property": "Pockels effect", "method": {"name": "r²SCAN perturbation theory for χ⁽²⁾, the Raman tensors, the Born charges and the vibrations at Γ, in a clamped cell at 0 K and at low optical frequency", "program": "The DFT code for χ⁽²⁾, the Raman tensors and the refractive indices for the vibrations, the Born charges and the clamped permittivity for the crystal's structure, with our own scripts for combining those by Veithen, Gonze and Ghosez's formula", "known_error": "In our tests on three crystals whose gaps in r²SCAN are under 1.5 eV, CdSe's r was 0.9 times the measured one, GaAs's 1.4 times, and CuCl's had the wrong sign."}, "notes": ["r is in Voigt's notation, with x along a and z along c. Symmetry gives the entries that aren't listed, and all change sign in the inverted crystal.", "Each largest value is over all polarisations of the light and directions of the field. The field's sense, which isn't given, is the one that makes r positive, and its parts' signs follow that.", "A field E changes the refractive index n by −n³rE/2."], "structure": {"cell": {"a": 3.92, "c": 9.641}, "sites": [["Al", "1a", 0, 0, 0], ["Al", "1b", "1/3", "2/3", 0.3268], ["Ge", "1a", 0, 0, 0.7411], ["Ge", "1c", "2/3", "1/3", 0.6521], ["P", "1b", "1/3", "2/3", 0.0816], ["P", "1c", "2/3", "1/3", 0.4067]], "relaxed_in": "r²SCAN", "starting_structure": "a calculated one from the Alexandria database"}, "values": {"largest_r_pm_per_V": 0.93, "largest_n3r_pm_per_V": 27.4, "largest_n3r_over_the_permittivity_along_the_field_pm_per_V": 2.42, "of_the_largest_r": {"light_polarised": "along c", "field": "along c", "electrons_part_pm_per_V": 1.99, "ions_part_pm_per_V": -1.06, "clamped_permittivity_along_the_field": 11.3, "vibrations_that_give_most": [{"frequency_cm-1": 440, "part_pm_per_V": -0.67, "kinetic_energy": "57% on Al and 43% on P"}, {"frequency_cm-1": 344, "part_pm_per_V": -0.31, "kinetic_energy": "41% on P, 30% on Ge and 29% on Al"}]}, "r_pm_per_V": {"r33": 0.93, "r13": -0.39, "r51": -0.29, "r22": 0.01}, "electrons_parts_pm_per_V": {"r33": 1.99, "r13": -0.4, "r51": -0.42, "r22": -0.25}, "ions_parts_pm_per_V": {"r33": -1.06, "r13": 0.01, "r51": 0.13, "r22": 0.26}, "refractive_indices_for_light_polarised": {"across c": 3.16, "along c": 3.084}}, "ground_state": {"method": "r²SCAN", "program": "dft", "energy_above_hull_meV_per_atom": 63, "magnetic_order": "none"}, "notes_on_the_results": {"notes": ["The electrons' response keeps r²SCAN's own gap, which is about 1.0 eV on its k-mesh, though a mesh can miss the band edges. The cell is clamped, as above its acoustic resonances, so the part that a piezoelectric strain adds is left out.", "The product n³r is largest for about the same light and field as r.", "The ratio of n³r to the clamped permittivity along the field is largest for about the same light and field as r.", "The structure was relaxed with older ones. The vibrations and the Born charges have the older ones too.", "The remaining notes are on the crystal's structure and ground state.", "At its size, the gap in r²SCAN is typically 20 to 40% too narrow, by our tests, and can be under half the real one."]}, "run_times": {"this_property": ["r²SCAN DFPT Γ-point phonons, permittivity and Born charges with their ground state (6 atoms, 243 k-points, 1,125-point k-mesh for the density and further k-points of its own for the field's response): 39 s on 16 vCPUs (AMD EPYC).", "r²SCAN DFPT Raman tensors and χ⁽²⁾ with their ground state (6 atoms, 108 k-points, further k-points of its own for the field's response): 5.5 min on 16 vCPUs (Intel Xeon).", "Together these used 98 vCPU-minutes."]}}